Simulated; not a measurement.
{"formula": "ZrNb2Mn3", "space_group": "P4/mmm", "property": "electric field gradients and quadrupole couplings", "method": {"name": "r²SCAN", "program": "dft", "known_error": "In our tests on 74 crystals, none a known magnet or with a U, 83 quadrupole couplings lay typically 10% from the measured ones, but small ones can be far off, and in four salts with nearly degenerate d orbitals Fe's Mössbauer splittings were mostly 1.6 to 3 times too large."}, "notes": ["The gradients are for atoms at rest. Vzz is the tensor's principal value of largest size. A coupling is the size of eQVzz/h, for the isotope's tabulated quadrupole moment Q (Stone, IAEA, INDC(NDS)-0833, 2021). A site's number counts its element's sites in the structure's order.", "The gradients are those of the magnetic state, whose order, uneven filling of the orbitals or slight distortion can give a site a gradient or an asymmetry that the structure's symmetry forbids. Where it makes a site's atoms differ, the largest is given. An NQR line leaves out the hyperfine field of that order, which would split it.", "The remaining notes are on the crystal's structure and ground state.", "r²SCAN can give a metal moments that are too large, or that the real one lacks, and can choose the wrong order.", "r²SCAN's large moments on Mn made several metals' volumes over 5% too large in our tests."], "caution": "Some of these results are doubtful; see the notes after them.", "structure": {"cell": {"a": 3.177, "c": 9.89}, "sites": [["Zr", "1a", 0, 0, 0], ["Nb", "2g", 0, 0, 0.3412], ["Mn", "1d", 0.5, 0.5, 0.5], ["Mn", "2h", 0.5, 0.5, 0.1978]], "relaxed_in": "r²SCAN", "starting_structure": "a calculated one from the Alexandria database"}, "values": {"sites": {"Zr": {"Vzz_1e21_V_per_m2": -7.02, "asymmetry": 0.0, "isotope": "91Zr", "quadrupole_coupling_size_MHz": 29.9, "highest_NQR_line_MHz": 8.97}, "Nb": {"Vzz_1e21_V_per_m2": 2.91, "asymmetry": 0.0, "Vzz_axis": "along c", "isotope": "93Nb", "quadrupole_coupling_size_MHz": 22.5, "highest_NQR_line_MHz": 3.75}, "Mn1": {"Vzz_1e21_V_per_m2": -1.7, "asymmetry": 0.0, "isotope": "55Mn", "quadrupole_coupling_size_MHz": 13.5, "highest_NQR_line_MHz": 4.06}, "Mn2": {"Vzz_1e21_V_per_m2": -0.44, "asymmetry": 0.0, "isotope": "55Mn", "quadrupole_coupling_size_MHz": 3.51, "highest_NQR_line_MHz": 1.05}}}, "ground_state": {"method": "r²SCAN", "program": "dft", "energy_above_hull_meV_per_atom": 148, "magnetic_order": "ferrimagnetic", "kind_of_order_is_decided_in_this_method": false}, "notes_on_the_results": {"notes": ["By Löwdin's projections, Nb's d orbitals hold 4.46 electrons, and dxy + dx²−y² − (dxz + dyz)/2 − dz² is +0.03, with z along the axis of Vzz. These counts move charge from anions to cations, so they compare only between sites with like neighbours, and to about 0.03 electron. A positive imbalance makes Vzz more positive, but uneven p orbitals, which aren't counted, often outweigh it.", "At Zr, Mn1 and Mn2, a coarser mesh of k-points may change the gradient by up to a quarter, or by 0.04 × 10²¹ V/m² where it is small.", "The remaining notes are on the crystal's structure and ground state.", "The magnetic order is undecided, since the lowest states are too close to rank with confidence."]}, "run_times": {"this_property": ["r²SCAN single point with electric field gradients, 2 runs (6 atoms, spin-polarised): 35 s (1,960 k-points) and 63 s (3,888 k-points) on 16 vCPUs (AMD EPYC).", "r²SCAN single point (6 atoms, 864 k-points, spin-polarised): 67 s on 4 vCPUs (AMD EPYC).", "Together these used 31 vCPU-minutes."]}}